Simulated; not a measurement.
{"formula": "SrCaCu2", "space_group": "R3m", "property": "optical response and colour of a metal", "method": {"name": "r²SCAN+rVV10", "program": "dft", "known_error": "In our tests on 21 metals, its reflectance near 633 nm missed the measured one by 4 percentage points in the median, but by 19 to 28 in copper, TiN and AuAl₂, and in an earlier test by 38 in VN."}, "notes": ["The spectrum is that of independent particles, without local fields or spin–orbit coupling. The free electrons' damping isn't calculated, but taken as 0.1 eV. The transitions between bands are smeared by 0.1 eV, and their lifetimes, which would smooth peaks and dips, are left out.", "A reflectance is a flat surface's at normal incidence, and the colour is that of its mirror reflection in daylight. They and ε are means over polarisations. The film is free-standing and has that mean ε, and the sunlight is AM1.5G. The sphere is far smaller than the wavelength, and a value for a range is a mean over photon energy. The dip is the lowest clear local minimum from 390 to 750 nm, and its place is only rough.", "r²SCAN+rVV10 puts the filled d bands of Cu too high, so any transitions from them begin too low, in a true metal by some tenths of an eV. Local fields would change ε most for light polarised perpendicular to its layers.", "The lowest plasmon is taken as the first energy at which ε₁ rises through zero with an ε₂ under 2, or under 5 if that zero is sharp. The strongest peak of energy loss can lie far higher."], "caution": "The crystal's structure or ground state is in some doubt; see the notes after the results.", "values": {"unscreened_plasma_energy_of_free_electrons_eV": 4.36, "least_unscreened_plasma_energy_over_polarisations_eV": 4.18, "polarisation_of_plasmon_and_onset": "none, as they are those of the mean ε", "lowest_plasmon_eV": 7.97, "interband_onset_eV": null, "reflectance_percent": {"450 nm": 49, "550 nm": 66, "633 nm": 74, "650 nm": 74}, "permittivity_at_633_nm": {"ε1": -11, "ε2": 5.8}, "dip_in_reflectance": {"wavelength_nm": 410, "reflectance_percent": 37}, "interband_ε2": {"0.5 eV": 60, "0.75 eV": 41, "1 eV": 21, "1.25 eV": 15, "1.5 eV": 15, "2 eV": 4.9, "3 eV": 4.0, "5 eV": 2.4}, "plasmonic_quality_−ε1/ε2_at_633_nm": 1.8, "colour_CIELAB": {"L*": 85, "a*": 1, "b*": 17, "C*": 17}, "sunlight_absorbed_by_an_opaque_piece_percent": 31, "daylight_through_a_10_nm_film_percent": 57, "width_of_hyperbolic_range_eV": 0.0, "absorption_of_a_small_sphere_in_water_um2_per_um3": {"400 to 700 nm": 45, "700 to 1350 nm": 6.3}, "mean_interband_ε2_from_800_to_2500_nm": 28}, "structure": {"cell": {"a": 4.2, "c": 22.222}, "sites": [["Sr", "3a", 0, 0, 0], ["Ca", "3a", 0, 0, 0.1733], ["Cu", "3a", 0, 0, 0.4256], ["Cu", "3a", 0, 0, 0.7595]], "relaxed_in": "r²SCAN+rVV10", "starting_structure": "a guess, made by putting other elements into another crystal's structure, and relaxing or resizing it with learned potentials"}, "ground_state": {"method": "r²SCAN+rVV10", "program": "dft", "energy_above_hull_meV_per_atom": 13, "magnetic_order": "none"}, "notes_on_the_results": {"notes": ["The free electrons' plasma energy is 4.36 eV (4.5 across c and 4.2 along c). With the transitions between bands, the lowest plasmon lies at 7.97 eV, where the mean ε₁ rises through zero and ε₂, with the free electrons' part, is 1.0. By axis, the lowest plasmons are: 7.34 eV across c and 2.88 eV along c.", "Up to 8 eV, the mean ε₂ of the transitions between bands has local peaks of 4.9 at 3.2 eV and 2.2 at 6.1 eV. It is already over 1 at 0.3 eV, the lowest energy that is looked at, so no onset is given. A clear window, in which it stays under 1 just above the plasmon, is looked for only where the plasmon lies under 5 eV.", "At 633 nm, by axis, ε is −13 + 6.1i across c and −5.1 + 5.2i along c. Depending on the polarisation, it reflects 81% across c and 60% along c, a contrast of 21 points.", "Between 0.5 and 5 eV, a small sphere of it in water absorbs with its most prominent peak at 4.24 eV, where its cross-section for each volume is 125 μm² per μm³ and ε is −2.4 + 2.4i for the polarisation that absorbs most. The sphere's plasmon needs ε₁ near −3.5 and a small ε₂.", "From 2.89 eV to 3.83 eV, ε₁ is negative for one polarisation and positive for another, and that is the widest of several such stretches. But to count as hyperbolic it has to be larger in size than ε₂ in both, and no such range is 0.05 eV wide. Within that stretch it comes nearest at 3.04 eV, where ε is −2.7 + 5.0i across c and 1.3 + 3.0i along c.", "The remaining notes are on the crystal's structure and ground state.", "Learned potentials relaxed some other structures of this formula and put them higher, and DFT didn't calculate them, so one may still be lower."]}, "run_times": {"this_property": ["r²SCAN+rVV10 single point with independent-particle optics (4 atoms, 500 k-points, 72 bands, k·p interpolation between the k-points): 49 s on 4 vCPUs (AMD EPYC)."]}}